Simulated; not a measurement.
{"formula": "Sc6SiP2Se3", "space_group": "C2/m", "property": "relaxed structure and formation energy", "method": {"name": "r²SCAN", "program": "dft", "known_error": "On compounds other than oxides and halides in our tests, it missed measured formation enthalpies by 0.06 eV per atom and volumes by 1.6% on average. Its competing phases and elements may have used any of our builds. Put on one zero, their energies agreed within 0.13 meV per atom in nine of ten, but about one magnetic run in fifty ended in another state."}, "notes": ["A learned potential took the relaxation's first steps, and DFT finished it. No distortion of lower symmetry was looked for, except any that an order of spins or orbitals brings, so the crystal may be unstable against one.", "The hull is built from a list of measured and predicted phases of these elements, in the same method. Most of those were relaxed by a learned potential and then loosely by DFT, which in a few left the potential's cell as it was.", "In our tests the cohesive energies of 22 transition metals missed by 0.4 eV per atom on average, and a compound carries its elements' errors in proportion.", "The states at the Fermi level are averaged over about 0.1 eV.", "A label such as Sc1 counts that element's sites, in the structure's order.", "The formation energy is relative to hcp Sc (ferromagnetic in r²SCAN, unlike the real metal; the moments lower that metal by about 40 meV per Sc atom), diamond Si, black P (measured enthalpies usually start from red P or else from white P, which lies higher) and trigonal Se.", "Our list of phases has no other structure of this formula, so none was compared."], "values": {"formation_energy_eV_per_atom": -1.681, "energy_above_hull_meV_per_atom": 18, "cohesive_energy_eV_per_atom": 5.28, "band_gap_eV": 0.0, "states_at_fermi_level_per_eV_per_atom": 0.33, "unenhanced_sommerfeld_coefficient_mJ_per_K2_per_mol_of_atoms": 0.79, "density_g_per_cm3": 4.14, "volume_Å3_per_atom": 19.93, "magnetic_order": "none", "dimensions_of_bonding": 3, "is_polar": false, "nearest_neighbours_Å": {"Sc–P": 2.62, "Sc–Si": 2.64, "Sc–Se": 2.77}, "neighbours": {"Sc1": "2 P at 2.64 Å, 1 Si at 2.64 Å, 3 Se (1 at 2.77 and 2 at 2.80 Å) and 3 Sc (1 at 3.63 and 2 at 3.66 Å)", "Sc2": "3 P (1 at 2.62 and 2 at 2.63 Å), 3 Se (2 at 2.79 and 1 at 2.80 Å) and 3 Sc (2 at 3.61 and 1 at 3.63 Å) [ScP₃Se₃ octahedron, angles 86 to 93°]", "Sc3": "1 P at 2.65 Å, 2 Si at 2.65 Å, 3 Se (2 at 2.77 and 1 at 2.79 Å) and 3 Sc (2 at 3.66 and 1 at 3.70 Å)", "Si": "6 Sc (2 at 2.64 and 4 at 2.65 Å) [octahedron]", "P": "6 Sc at 2.62 to 2.65 Å", "Se1 and Se2": "6 Sc at 2.77 to 2.80 Å"}, "shortest_distances_of_other_pairs_Å": {"Si–Si": 3.81}, "lowest_mixture_of_other_formulas": [{"formula": "Sc2PSe", "space_group": "P6_3/mmc", "share_of_atoms": 0.667, "formation_energy_eV_per_atom": -1.861, "structure_is_by_analogy": true}, {"formula": "Sc3SiSe2", "space_group": "C2/c", "share_of_atoms": 0.25, "formation_energy_eV_per_atom": -1.545, "structure_is_from": "Alexandria"}, {"formula": "ScSi", "space_group": "Cmcm", "share_of_atoms": 0.083, "formation_energy_eV_per_atom": -0.87, "structure_is_from": "the Materials Project"}], "energy_above_that_mixture_meV_per_atom": 18}, "structure": {"cell": {"a": 16.773, "b": 3.811, "c": 7.715, "beta": 104.1}, "sites": [["Sc", "4i", 0.1625, 0, 0.0954], ["Sc", "4i", 0.1721, 0, 0.571], ["Sc", "4i", 0.4959, 0, 0.7585], ["Si", "2a", 0, 0, 0], ["P", "4i", 0.3329, 0, 0.6656], ["Se", "2c", 0, 0, 0.5], ["Se", "4i", 0.3326, 0, 0.1679]], "relaxed_in": "r²SCAN", "before_relaxation": {"source": "a calculated one from the Alexandria database", "space_group": "C2/m", "cell": {"a": 16.799, "b": 3.814, "c": 7.727, "beta": 104.22}, "sites": [["Sc", "4i", 0.1628, 0, 0.0963], ["Sc", "4i", 0.1725, 0, 0.5703], ["Sc", "4i", 0.4957, 0, 0.7581], ["Si", "2a", 0, 0, 0], ["P", "4i", 0.3331, 0, 0.6659], ["Se", "2c", 0, 0, 0.5], ["Se", "4i", 0.3328, 0, 0.1679]]}}, "notes_on_the_results": {"notes": ["Through its 2 P and 3 Se, Sc1 shares edges with 8 Sc, and corners with 9 Sc (Sc–P/Se–Sc 86 to 180°). Through its 3 P and 3 Se, Sc2 shares edges with 12 Sc, and corners with 6 Sc (Sc–P/Se–Sc 179 to 180°). Through its 1 P and 3 Se, Sc3 shares edges with 5 Sc, and corners with 10 Sc (Sc–P/Se–Sc 86 to 180°). That count leaves out Si.", "No lower state came from starting with parallel spins."]}, "run_times": {"relaxation_and_ground_state": ["The learned potential PET-MAD, first guess at the structure, which DFT may not use (12 atoms): 14 s on 4 vCPUs (AMD EPYC).", "r²SCAN single point, 2 runs (12 atoms): 10 s (36 k-points, spin-polarised) and 15 s (135 k-points, light settings) on 4 vCPUs (AMD EPYC).", "r²SCAN single point, 3 runs (12 atoms): from 8 s (135 k-points, spin-polarised, light settings) to 13 s (450 k-points) on 16 vCPUs (AMD EPYC), summing to 30 s.", "r²SCAN relaxation (12 atoms, 160 k-points, 5 steps): 14 s on 16 vCPUs (AMD EPYC).", "r²SCAN single point with band energies (12 atoms, 200 k-points, bands at 282 k-points): 17 s on 16 vCPUs (AMD EPYC).", "Together these used 19 vCPU-minutes."]}}